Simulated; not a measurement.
{"material": "Si₀.₉₀₆₂₅Ge₀.₀₉₃₇₅/Si₀.₆₈₇₅Ge₀.₃₁₂₅ on Si(110)", "family": "junctions of silicon, germanium and tin", "design": {"substrate": "Si", "face": "110", "first": "Si0.90625Ge0.09375", "second": "Si0.6875Ge0.3125"}, "junction": "Si₀.₉₀₆₂₅Ge₀.₀₉₃₇₅/Si₀.₆₈₇₅Ge₀.₃₁₂₅ on Si(110)", "substrate": "Si", "face": "110", "method": "VASP. Each layer is strained to the substrate's lattice and relaxed in r²SCAN+rVV10. Its band edges are HSE06's, plus the shift that spin–orbit coupling gives the valence edge in r²SCAN. A superlattice of the two, relaxed in r²SCAN, lines them up. An alloy's conduction edge is the centre of its lowest unfolded valley. Its valence edge comes from the centre of its cell's three top levels, split again by the standard three-band formula, with its parents' calculated splitting under this strain and the cell's own strength of spin–orbit coupling.", "check_against_measurements": {"summary": "Against 19 measured junctions on (001), the barrier for holes missed by 0.10 eV on average, which passed narrowly. Most were measured by only one laboratory each, 17 have pure silicon as one side, and only three differ in tin, by up to 10%. The four barriers for electrons all join silicon to alloys with at most 35% germanium, so those in germanium-rich or tin alloys are unchecked, as are junctions of germanium with its tin alloys, the (110) face and the gaps.", "properties": {"barrier for holes": {"bar": "met", "least_change_taken_as_resolved": "0.2 eV"}, "barrier for electrons": {"bar": "missed, with only four measured junctions against the six needed, though those were 0.05 eV off on average", "least_change_taken_as_resolved": "0.2 eV"}}}, "limits": "The atoms are at rest and the interfaces abrupt. Each layer is taken as coherent and uniform, whether or not it could be grown so. This method's gaps are mostly too small, by up to about 0.3 eV in cubic III–V compounds, 0.5 in cubic II–VI ones and 0.9 in ZnO, so it can close a narrow gap that is really open. Against the centre of the top levels in cells of 256 atoms, in r²SCAN without spin–orbit coupling, an alloy's valence edge was mostly within 0.04 eV, but up to 0.12 too low in alloys of very unlike anions, whose highest, partly localised level lay up to 0.18 above it. The small cell also mixes the valleys, so the conduction edge can lie 0.3 eV above the cell's lowest level, and is then uncertain by about 0.1.", "definition": "A barrier is the step in energy that a carrier meets in passing from the first layer into the second, as the mean of the superlattice's two interfaces. For electrons it is the second layer's conduction edge less the first's, and for holes the first layer's valence edge less the second's.", "barriers_eV": {"HSE06": {"electrons": 0.043, "holes": -0.224}, "HSE06 with spin–orbit coupling": {"electrons": 0.043, "holes": -0.235}}, "alignment_as_calculated": "of type II, with electrons in the first layer and holes in the second, whose edges lie 0.80 eV apart, though its smaller barrier is near enough to zero for the method's error to change the type", "first_layer": {"material": "Si0.90625Ge0.09375", "cell": "one special quasirandom structure of 32 atoms", "unstrained_a_by_Vegards_law_A": 5.452, "mean_strain_in_plane_percent": -0.37, "strain_along_growth_axis_percent": 0.14, "mean_tensile_stress_in_plane_GPa": -0.7, "mean_bond_lengths_A": {"Ge–Ge": 2.421, "Si–Ge": 2.382, "Si–Si": 2.35}, "band_gap_eV": {"HSE06": 1.06, "HSE06 with spin–orbit coupling": 1.039}, "HSE06_valleys_above_conduction_edge_eV": {"Δ": [0.03, 0.03, 0.0], "X": [0.12, 0.15, 0.09], "L": [1.05, 1.05, 1.0, 0.98], "Γ": [2.13]}, "splitting_of_top_two_valence_bands_from_its_parents_under_this_strain_eV": 0.027, "small_cells_own_highest_level_above_the_valence_edge_eV": -0.0, "structure_before_relaxing": {"cell_A": [[7.682, 0.0, 0.0], [0.0, 10.864, 0.0], [0.0, 0.0, 7.727]], "symbols": ["Si", "Si", "Si", "Si", "Si", "Si", "Si", "Si", "Si", "Si", "Si", "Si", "Si", "Si", "Ge", "Si", "Si", "Si", "Si", "Si", "Si", "Si", "Si", "Si", "Si", "Si", "Si", "Si", "Si", "Ge", "Si", "Ge"], "positions_A": [[0.0, 0.0, 0.966], [0.0, 1.358, 2.898], [1.92, 2.716, 2.898], [1.92, 4.074, 0.966], [0.0, 0.0, 4.83], [0.0, 1.358, 6.761], [1.92, 2.716, 6.761], [1.92, 4.074, 4.83], [0.0, 5.432, 0.966], [0.0, 6.79, 2.898], [1.92, 8.148, 2.898], [1.92, 9.506, 0.966], [0.0, 5.432, 4.83], [0.0, 6.79, 6.761], [1.92, 8.148, 6.761], [1.92, 9.506, 4.83], [3.841, 0.0, 0.966], [3.841, 1.358, 2.898], [5.762, 2.716, 2.898], [5.762, 4.074, 0.966], [3.841, 0.0, 4.83], [3.841, 1.358, 6.761], [5.762, 2.716, 6.761], [5.762, 4.074, 4.83], [3.841, 5.432, 0.966], [3.841, 6.79, 2.898], [5.762, 8.148, 2.898], [5.762, 9.506, 0.966], [3.841, 5.432, 4.83], [3.841, 6.79, 6.761], [5.762, 8.148, 6.761], [5.762, 9.506, 4.83]]}, "structure_after_relaxing": {"cell_A": [[7.682, 0.0, 0.0], [0.0, 10.864, 0.0], [0.0, 0.0, 7.721]], "symbols": ["Si", "Si", "Si", "Si", "Si", "Si", "Si", "Si", "Si", "Si", "Si", "Si", "Si", "Si", "Ge", "Si", "Si", "Si", "Si", "Si", "Si", "Si", "Si", "Si", "Si", "Si", "Si", "Si", "Si", "Ge", "Si", "Ge"], "positions_A": [[-0.002, 0.011, 0.972], [0.0, 1.366, 2.892], [1.917, 2.718, 2.892], [1.916, 4.067, 0.969], [0.02, 0.031, 4.818], [0.004, 1.361, 6.759], [1.921, 2.723, 6.759], [1.916, 4.068, 4.822], [-0.001, 5.425, 0.969], [0.003, 6.784, 2.892], [1.92, 8.15, 2.895], [1.918, 9.529, 0.993], [-0.004, 5.43, 4.821], [-0.02, 6.764, 6.76], [1.895, 8.173, 6.756], [1.917, 9.53, 4.797], [3.845, 0.005, 0.969], [3.841, 1.366, 2.892], [5.765, 2.713, 2.896], [5.765, 4.062, 0.972], [3.822, 0.026, 4.822], [3.837, 1.36, 6.759], [5.761, 2.717, 6.756], [5.765, 4.062, 4.819], [3.84, 5.404, 0.993], [3.838, 6.784, 2.892], [5.762, 8.129, 2.871], [5.766, 9.507, 0.97], [3.844, 5.41, 4.798], [3.863, 6.763, 6.759], [5.786, 8.149, 6.78], [5.765, 9.507, 4.821]]}}, "second_layer": {"material": "Si0.6875Ge0.3125", "cell": "one special quasirandom structure of 32 atoms", "unstrained_a_by_Vegards_law_A": 5.5, "mean_strain_in_plane_percent": -1.24, "strain_along_growth_axis_percent": 0.41, "mean_tensile_stress_in_plane_GPa": -2.4, "mean_bond_lengths_A": {"Ge–Ge": 2.415, "Si–Ge": 2.379, "Si–Si": 2.343}, "band_gap_eV": {"HSE06": 0.88, "HSE06 with spin–orbit coupling": 0.848}, "HSE06_valleys_above_conduction_edge_eV": {"Δ": [0.13, 0.13, 0.0], "X": [0.22, 0.22, 0.05], "L": [0.96, 0.98, 0.77, 0.76], "Γ": [2.09]}, "splitting_of_top_two_valence_bands_from_its_parents_under_this_strain_eV": 0.068, "small_cells_own_highest_level_above_the_valence_edge_eV": -0.011, "structure_before_relaxing": {"cell_A": [[7.682, 0.0, 0.0], [0.0, 10.864, 0.0], [0.0, 0.0, 7.836]], "symbols": ["Si", "Si", "Ge", "Si", "Ge", "Si", "Ge", "Si", "Ge", "Si", "Si", "Si", "Si", "Si", "Si", "Si", "Si", "Si", "Si", "Si", "Si", "Ge", "Ge", "Ge", "Si", "Ge", "Si", "Si", "Ge", "Ge", "Si", "Si"], "positions_A": [[0.0, 0.0, 0.98], [0.0, 1.358, 2.939], [1.92, 2.716, 2.939], [1.92, 4.074, 0.98], [0.0, 0.0, 4.898], [0.0, 1.358, 6.857], [1.92, 2.716, 6.857], [1.92, 4.074, 4.898], [0.0, 5.432, 0.98], [0.0, 6.79, 2.939], [1.92, 8.148, 2.939], [1.92, 9.506, 0.98], [0.0, 5.432, 4.898], [0.0, 6.79, 6.857], [1.92, 8.148, 6.857], [1.92, 9.506, 4.898], [3.841, 0.0, 0.98], [3.841, 1.358, 2.939], [5.762, 2.716, 2.939], [5.762, 4.074, 0.98], [3.841, 0.0, 4.898], [3.841, 1.358, 6.857], [5.762, 2.716, 6.857], [5.762, 4.074, 4.898], [3.841, 5.432, 0.98], [3.841, 6.79, 2.939], [5.762, 8.148, 2.939], [5.762, 9.506, 0.98], [3.841, 5.432, 4.898], [3.841, 6.79, 6.857], [5.762, 8.148, 6.857], [5.762, 9.506, 4.898]]}, "structure_after_relaxing": {"cell_A": [[7.682, 0.0, 0.0], [0.0, 10.864, 0.0], [0.0, 0.0, 7.81]], "symbols": ["Si", "Si", "Ge", "Si", "Ge", "Si", "Ge", "Si", "Ge", "Si", "Si", "Si", "Si", "Si", "Si", "Si", "Si", "Si", "Si", "Si", "Si", "Ge", "Ge", "Ge", "Si", "Ge", "Si", "Si", "Ge", "Ge", "Si", "Si"], "positions_A": [[0.001, -0.004, 0.98], [-0.019, 1.343, 2.897], [1.92, 2.713, 2.925], [1.935, 4.089, 0.981], [-0.004, 0.004, 4.877], [0.004, 1.324, 6.865], [1.895, 2.735, 6.837], [1.886, 4.083, 4.876], [-0.003, 5.461, 0.984], [0.004, 6.819, 2.95], [1.896, 8.179, 2.923], [1.906, 9.504, 0.983], [0.02, 5.479, 4.875], [0.0, 6.815, 6.814], [1.901, 8.183, 6.839], [1.936, 9.487, 4.874], [3.84, -0.037, 1.004], [3.859, 1.321, 2.927], [5.761, 2.689, 2.9], [5.746, 4.068, 1.005], [3.844, -0.031, 4.852], [3.835, 1.297, 6.833], [5.784, 2.711, 6.864], [5.799, 4.059, 4.852], [3.844, 5.414, 0.981], [3.838, 6.815, 2.897], [5.787, 8.174, 2.926], [5.776, 9.5, 0.98], [3.822, 5.432, 4.878], [3.842, 6.809, 6.867], [5.783, 8.178, 6.836], [5.746, 9.481, 4.878]]}}, "superlattice_before_relaxing": {"cell_A": [[7.682, 0.0, 0.0], [0.0, 10.864, 0.0], [0.0, 0.0, 31.061]], "symbols": ["Si", "Si", "Si", "Si", "Si", "Si", "Si", "Si", "Si", "Si", "Si", "Si", "Si", "Si", "Ge", "Si", "Si", "Si", "Si", "Si", "Si", "Si", "Si", "Si", "Si", "Si", "Si", "Si", "Si", "Ge", "Si", "Ge", "Si", "Si", "Si", "Si", "Si", "Si", "Si", "Si", "Si", "Si", "Si", "Si", "Si", "Si", "Ge", "Si", "Si", "Si", "Si", "Si", "Si", "Si", "Si", "Si", "Si", "Si", "Si", "Si", "Si", "Ge", "Si", "Ge", "Si", "Si", "Ge", "Si", "Ge", "Si", "Ge", "Si", "Ge", "Si", "Si", "Si", "Si", "Si", "Si", "Si", "Si", "Si", "Si", "Si", "Si", "Ge", "Ge", "Ge", "Si", "Ge", "Si", "Si", "Ge", "Ge", "Si", "Si", "Si", "Si", "Ge", "Si", "Ge", "Si", "Ge", "Si", "Ge", "Si", "Si", "Si", "Si", "Si", "Si", "Si", "Si", "Si", "Si", "Si", "Si", "Ge", "Ge", "Ge", "Si", "Ge", "Si", "Si", "Ge", "Ge", "Si", "Si"], "positions_A": [[7.68, 0.011, 0.972], [0.0, 1.366, 2.892], [1.917, 2.718, 2.892], [1.916, 4.067, 0.969], [0.02, 0.031, 4.818], [0.004, 1.361, 6.759], [1.921, 2.723, 6.759], [1.916, 4.068, 4.822], [7.681, 5.425, 0.969], [0.003, 6.784, 2.892], [1.92, 8.15, 2.895], [1.918, 9.529, 0.993], [7.678, 5.43, 4.821], [7.662, 6.764, 6.76], [1.895, 8.173, 6.756], [1.917, 9.53, 4.797], [3.845, 0.005, 0.969], [3.841, 1.366, 2.892], [5.765, 2.713, 2.896], [5.765, 4.062, 0.972], [3.822, 0.026, 4.822], [3.837, 1.36, 6.759], [5.761, 2.717, 6.756], [5.765, 4.062, 4.819], [3.84, 5.404, 0.993], [3.838, 6.784, 2.892], [5.762, 8.129, 2.871], [5.766, 9.507, 0.97], [3.844, 5.41, 4.798], [3.863, 6.763, 6.759], [5.786, 8.149, 6.78], [5.765, 9.507, 4.821], [7.68, 0.011, 8.693], [0.0, 1.366, 10.613], [1.917, 2.718, 10.613], [1.916, 4.067, 8.69], [0.02, 0.031, 12.539], [0.004, 1.361, 14.48], [1.921, 2.723, 14.48], [1.916, 4.068, 12.543], [7.681, 5.425, 8.69], [0.003, 6.784, 10.612], [1.92, 8.15, 10.615], [1.918, 9.529, 8.714], [7.678, 5.43, 12.542], [7.662, 6.764, 14.48], [1.895, 8.173, 14.476], [1.917, 9.53, 12.518], [3.845, 0.005, 8.69], [3.841, 1.366, 10.613], [5.765, 2.713, 10.616], [5.765, 4.062, 8.693], [3.822, 0.026, 12.543], [3.837, 1.36, 14.48], [5.761, 2.717, 14.476], [5.765, 4.062, 12.539], [3.84, 5.404, 8.714], [3.838, 6.784, 10.612], [5.762, 8.129, 10.592], [5.766, 9.507, 8.69], [3.844, 5.41, 12.519], [3.863, 6.763, 14.48], [5.786, 8.149, 14.5], [5.765, 9.507, 12.542], [0.001, 10.86, 16.422], [7.663, 1.343, 18.338], [1.92, 2.713, 18.366], [1.935, 4.089, 16.422], [7.678, 0.004, 20.319], [0.004, 1.324, 22.307], [1.895, 2.735, 22.279], [1.886, 4.083, 20.318], [7.679, 5.461, 16.425], [0.004, 6.819, 18.391], [1.896, 8.179, 18.365], [1.906, 9.504, 16.425], [0.02, 5.479, 20.317], [0.0, 6.815, 22.256], [1.901, 8.183, 22.281], [1.936, 9.487, 20.316], [3.84, 10.827, 16.445], [3.859, 1.321, 18.368], [5.761, 2.689, 18.341], [5.746, 4.068, 16.446], [3.844, 10.833, 20.293], [3.835, 1.297, 22.275], [5.784, 2.711, 22.306], [5.799, 4.059, 20.293], [3.844, 5.414, 16.423], [3.838, 6.815, 18.338], [5.787, 8.174, 18.368], [5.776, 9.5, 16.421], [3.822, 5.432, 20.32], [3.842, 6.809, 22.308], [5.783, 8.178, 22.278], [5.746, 9.481, 20.319], [0.001, 10.86, 24.231], [7.663, 1.343, 26.148], [1.92, 2.713, 26.176], [1.935, 4.089, 24.232], [7.678, 0.004, 28.129], [0.004, 1.324, 30.116], [1.895, 2.735, 30.089], [1.886, 4.083, 28.128], [7.679, 5.461, 24.235], [0.004, 6.819, 26.201], [1.896, 8.179, 26.174], [1.906, 9.504, 24.235], [0.02, 5.479, 28.127], [0.0, 6.815, 30.066], [1.901, 8.183, 30.091], [1.936, 9.487, 28.125], [3.84, 10.827, 24.255], [3.859, 1.321, 26.178], [5.761, 2.689, 26.151], [5.746, 4.068, 24.256], [3.844, 10.833, 28.103], [3.835, 1.297, 30.084], [5.784, 2.711, 30.116], [5.799, 4.059, 28.103], [3.844, 5.414, 24.232], [3.838, 6.815, 26.148], [5.787, 8.174, 26.178], [5.776, 9.5, 24.231], [3.822, 5.432, 28.13], [3.842, 6.809, 30.118], [5.783, 8.178, 30.088], [5.746, 9.481, 28.129]]}, "superlattice_after_relaxing": {"cell_A": [[7.682, 0.0, 0.0], [0.0, 10.864, 0.0], [0.0, 0.0, 31.061]], "symbols": ["Si", "Si", "Si", "Si", "Si", "Si", "Si", "Si", "Si", "Si", "Si", "Si", "Si", "Si", "Ge", "Si", "Si", "Si", "Si", "Si", "Si", "Si", "Si", "Si", "Si", "Si", "Si", "Si", "Si", "Ge", "Si", "Ge", "Si", "Si", "Si", "Si", "Si", "Si", "Si", "Si", "Si", "Si", "Si", "Si", "Si", "Si", "Ge", "Si", "Si", "Si", "Si", "Si", "Si", "Si", "Si", "Si", "Si", "Si", "Si", "Si", "Si", "Ge", "Si", "Ge", "Si", "Si", "Ge", "Si", "Ge", "Si", "Ge", "Si", "Ge", "Si", "Si", "Si", "Si", "Si", "Si", "Si", "Si", "Si", "Si", "Si", "Si", "Ge", "Ge", "Ge", "Si", "Ge", "Si", "Si", "Ge", "Ge", "Si", "Si", "Si", "Si", "Ge", "Si", "Ge", "Si", "Ge", "Si", "Ge", "Si", "Si", "Si", "Si", "Si", "Si", "Si", "Si", "Si", "Si", "Si", "Si", "Ge", "Ge", "Ge", "Si", "Ge", "Si", "Si", "Ge", "Ge", "Si", "Si"], "positions_A": [[7.686, -0.01, 0.989], [0.002, 1.371, 2.891], [1.916, 2.725, 2.898], [1.914, 4.099, 0.997], [0.02, 0.041, 4.821], [0.004, 1.364, 6.765], [1.92, 2.724, 6.767], [1.916, 4.066, 4.832], [7.685, 5.458, 0.97], [0.002, 6.789, 2.906], [1.918, 8.147, 2.898], [1.912, 9.492, 0.97], [7.676, 5.424, 4.826], [7.66, 6.766, 6.758], [1.893, 8.177, 6.752], [1.917, 9.54, 4.792], [3.837, -0.033, 0.995], [3.838, 1.368, 2.889], [5.765, 2.718, 2.9], [5.767, 4.104, 1.005], [3.821, 0.036, 4.825], [3.836, 1.363, 6.766], [5.76, 2.716, 6.765], [5.763, 4.056, 4.829], [3.837, 5.43, 1.008], [3.837, 6.789, 2.912], [5.763, 8.129, 2.874], [5.77, 9.497, 0.963], [3.845, 5.406, 4.808], [3.862, 6.765, 6.762], [5.785, 8.154, 6.778], [5.765, 9.518, 4.819], [7.679, 0.013, 8.696], [-0.0, 1.368, 10.615], [1.915, 2.721, 10.613], [1.915, 4.071, 8.692], [0.021, 0.031, 12.54], [0.004, 1.366, 14.475], [1.924, 2.719, 14.472], [1.917, 4.071, 12.541], [7.68, 5.428, 8.689], [0.002, 6.785, 10.611], [1.919, 8.151, 10.618], [1.916, 9.53, 8.715], [7.677, 5.431, 12.539], [7.659, 6.783, 14.461], [1.899, 8.176, 14.489], [1.919, 9.53, 12.523], [3.843, 0.007, 8.694], [3.84, 1.37, 10.616], [5.765, 2.715, 10.619], [5.764, 4.064, 8.697], [3.819, 0.027, 12.543], [3.837, 1.354, 14.483], [5.758, 2.71, 14.467], [5.763, 4.065, 12.539], [3.84, 5.406, 8.715], [3.838, 6.786, 10.61], [5.762, 8.132, 10.597], [5.765, 9.51, 8.693], [3.844, 5.412, 12.511], [3.865, 6.76, 14.472], [5.782, 8.155, 14.51], [5.763, 9.512, 12.549], [-0.006, 10.882, 16.405], [7.66, 1.338, 18.338], [1.92, 2.705, 18.36], [1.938, 4.056, 16.395], [7.679, -0.005, 20.316], [0.004, 1.32, 22.301], [1.895, 2.735, 22.271], [1.885, 4.085, 20.308], [7.675, 5.426, 16.426], [0.005, 6.815, 18.377], [1.897, 8.183, 18.361], [1.912, 9.542, 16.448], [0.023, 5.486, 20.311], [0.002, 6.813, 22.257], [1.901, 8.179, 22.285], [1.937, 9.476, 20.319], [3.848, 10.867, 16.42], [3.863, 1.318, 18.371], [5.761, 2.683, 18.337], [5.743, 4.026, 16.414], [3.845, 10.823, 20.29], [3.837, 1.294, 22.268], [5.786, 2.712, 22.296], [5.802, 4.065, 20.281], [3.847, 5.386, 16.409], [3.838, 6.81, 18.316], [5.786, 8.174, 18.365], [5.772, 9.511, 16.428], [3.82, 5.436, 20.309], [3.842, 6.805, 22.306], [5.784, 8.174, 22.28], [5.746, 9.471, 20.321], [0.001, 10.859, 24.228], [7.663, 1.341, 26.146], [1.921, 2.709, 26.176], [1.937, 4.084, 24.23], [7.677, 0.005, 28.128], [0.004, 1.318, 30.123], [1.891, 2.739, 30.098], [1.884, 4.08, 28.13], [7.68, 5.458, 24.237], [0.005, 6.818, 26.203], [1.896, 8.179, 26.172], [1.907, 9.503, 24.233], [0.022, 5.479, 28.13], [0.003, 6.796, 30.085], [1.896, 8.18, 30.08], [1.935, 9.487, 28.12], [3.842, 10.826, 24.251], [3.861, 1.317, 26.175], [5.761, 2.686, 26.148], [5.746, 4.065, 24.252], [3.846, 10.832, 28.102], [3.836, 1.304, 30.081], [5.789, 2.718, 30.126], [5.803, 4.055, 28.103], [3.844, 5.41, 24.232], [3.838, 6.812, 26.151], [5.788, 8.172, 26.173], [5.777, 9.498, 24.229], [3.822, 5.429, 28.137], [3.84, 6.811, 30.128], [5.787, 8.173, 30.079], [5.748, 9.476, 28.123]]}, "run_times": ["r²SCAN+rVV10 relaxation of a strained layer in VASP, 2 runs (32 atoms): 772 to 847 s each on 16 vCPUs (AMD EPYC).", "r²SCAN and HSE06 levels of a strained layer in VASP, 2 runs (32 atoms): 451 to 1,083 s each on 16 vCPUs (AMD EPYC, Intel Xeon).", "r²SCAN levels of a strained layer, without and with spin–orbit coupling, in VASP, 2 runs (32 atoms): 299 to 384 s each on 16 vCPUs (AMD EPYC).", "r²SCAN relaxation of the superlattice in VASP (128 atoms): 475 s on 60 vCPUs (Intel Xeon)."]}